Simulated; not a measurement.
{"formula": "Sm3Mn4Sn4", "space_group": "Immm", "property": "electric field gradients and quadrupole couplings", "method": {"name": "r²SCAN", "program": "our DFT code", "known_error": "In our tests on 74 crystals, none a known magnet or with a U, 83 quadrupole couplings lay typically 10% from the measured ones, but small ones can be far off, and in four salts with nearly degenerate d orbitals Fe's Mössbauer splittings were mostly 1.6 to 3 times too large."}, "notes": ["The gradients are for atoms at rest. Vzz is the tensor's principal value of largest size. A coupling is the size of eQVzz/h, for the isotope's tabulated quadrupole moment Q (Stone, IAEA, INDC(NDS)-0833, 2021). A site's number counts its element's sites in the structure's order.", "Spin–orbit coupling is left out, which can move the gradients at and beside Sn. In our tests it moved some heavy elements' by next to nothing, and Bi's in Bi₂Se₃ by over half.", "The gradients are those of the magnetic state, whose order, uneven filling of the orbitals or slight distortion can give a site a gradient or an asymmetry that the structure's symmetry forbids. Where it makes a site's atoms differ, the largest is given. An NQR line leaves out the hyperfine field of that order, which would split it.", "In our tests on five metals of lanthanides with 4f in the core, each relaxed in both codes, our DFT code's and VASP's gradients at atoms other than the lanthanide and Pt differed by up to a quarter, and small ones and their asymmetries by more.", "Any hyperfine field from the 4f moments of Sm is left out.", "The remaining notes are on the crystal's structure and ground state.", "Sm is calculated as trivalent, with its 4f electrons held in the core, so their moment and levels are left out. Its PAW file is pslibrary's, regenerated with an added f projector that was set by agreement with VASP.", "The ground state's values with spin–orbit coupling are our DFT code's without it, plus the changes that VASP finds in r²SCAN, since our DFT code can't add it with our PAW files that hold 4f electrons in the core.", "r²SCAN can give a metal moments that are too large, or that the real one lacks, and can choose the wrong order.", "r²SCAN's large moments on Mn made several metals' volumes over 5% too large in our tests."], "caution": "Some of these results are doubtful; see the notes after them.", "structure": {"cell": {"a": 4.566, "b": 7.484, "c": 14.919}, "sites": [["Sm", "2a", 0, 0, 0], ["Sm", "4j", 0.5, 0, 0.3746], ["Mn", "8l", 0, 0.3122, 0.3254], ["Sn", "4h", 0, 0.1972, 0.5], ["Sn", "4i", 0, 0, 0.2179]], "relaxed_in": "r²SCAN", "starting_structure": "a calculated one from the Materials Project"}, "values": {"sites": {"Sm1": {"Vzz_1e21_V_per_m2": null}, "Sm2": {"Vzz_1e21_V_per_m2": null}, "Mn": {"Vzz_1e21_V_per_m2": -2.92, "asymmetry": 0.3, "Vzz_axis": "at 49° to its shortest bond (to Sn)", "isotope": "55Mn", "quadrupole_coupling_size_MHz": 23.3, "highest_NQR_line_MHz": 6.87}, "Sn1": {"Vzz_1e21_V_per_m2": 14.7, "asymmetry": 0.09}, "Sn2": {"Vzz_1e21_V_per_m2": 6.0, "asymmetry": 0.71}}}, "ground_state": {"method": "r²SCAN", "program": "our DFT code", "energy_above_hull_meV_per_atom": 0, "magnetic_order_without_4f_moments": "antiferromagnetic"}, "notes_on_the_results": {"notes": ["In 10²¹ V/m², Vzz comes out as +0.52 (asymmetry 0.68) at Sm1 and +7.84 (asymmetry 0.19) at Sm2. That isn't given as a value, since the 4f electrons are frozen as a round shell, which leaves out their own gradient.", "By Löwdin's projections, Mn's d orbitals hold 5.55 electrons, and dxy + dx²−y² − (dxz + dyz)/2 − dz² is −0.10, with z along the axis of Vzz. These counts move charge from anions to cations, so they compare only between sites with like neighbours, and to about 0.03 electron. A positive imbalance makes Vzz more positive, but uneven p orbitals, which aren't counted, often outweigh it.", "At Sn1 and Sn2, a coarser mesh of k-points may change the gradient by up to a quarter, or by 0.04 × 10²¹ V/m² where it is small."]}, "run_times": {"this_property": ["Our DFT code, r²SCAN single point with electric field gradients, 2 runs (11 atoms, spin-polarised): 62 s (432 k-points) and 1.9 min (960 k-points) on 16 vCPUs (AMD EPYC).", "Our DFT code, r²SCAN single point (11 atoms, 432 k-points, spin-polarised): 84 s on 16 vCPUs (AMD EPYC).", "Together these used 69 vCPU-minutes."]}}